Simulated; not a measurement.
{"series": "Added Cl atoms in amorphous InGaZnO₄", "what_changes": "its density, by the room that its melt was given", "about": "These values are gathered from the members' own records, and the series may have further members that aren't given here. A pair of members is compared in the methods that have both. The methods disagree on it if two put it in opposite orders, each by more than any stated margin, and it's otherwise too close to tell if one is within that margin. Signs are counted likewise. A percentage is null where the mean size is within the margin. Agreement between methods doesn't show that they're right.", "quantities": [{"quantity": "the mean over sites of the barrier of the lowest hop found at charge −1 (Cl moves to another place), in eV", "methods_and_checks": ["Plane-wave PAW DFT in our DFT code, in periodic amorphous cells of about 72 metal atoms that a learned potential quenched and r²SCAN relaxed. r²SCAN found the structures, and the hybrids are single points there. DD-PBE0 has 1/ε∞ of exact exchange, and HISS is a double range-separated hybrid. Each site is an O that was chosen at random, apart from its cell's others. \"HSE06, relaxed\" is no single point, but has each structure converged again in HSE06. At each charge DFT relaxed starting structures about the site. Where a first round of those gave a form of the wanted sort, with an even number of electrons, a learned potential proposed more. The lowest form of that sort was taken, which needn't be the lowest in the cell. Where hops were searched, it then settled, step by step, into any lower minimum that it reaches with its charge kept, either over less than 0.2 eV or, if that minimum is no hop away, by a way no higher than its lowest hop. The film wasn't annealed about it. Only the ion Cl⁻ was searched, between the film's atoms or in the place of an O that it pushes out. The first starts lay within about 3.5 Å of the chosen O, and were followed wherever they relaxed to. A hop moves the defect by over 1.5 Å, or changes which anions are bonded to each other. It keeps its charge all the way, and in r²SCAN has a barrier back of at least 0.15 eV. Ways on which the charge leaves for a band weren't aimed at, and don't count. A move of under 2.5 Å counts only if the ion both loses a metal and gains one. Changing places with an O was hardly searched. A hop may only cross the void that it's in, and leaving that can take several times as much, so the lowest doesn't show how mobile it is. A hop's barrier is r²SCAN's highest saddle over the start, with no zero-point energy or correction for images. Where it has several, those within 0.1 eV of that one were tested too, and some lower ones, as where its prefactor is large. Its rate adds the waiting time over any of them that lengthens the wait by a quarter or more in some method. An untested one may still be the slowest. A rate is along that one way, and counts no time in any minimum but the start. A hop's end may fall further. A single hop may be undone, so these aren't the activation energies of diffusion. A hop is a site's lowest of its sort in r²SCAN, even where the defect would sooner ionise. A site has no value where none of that sort was converged, and may have none where its search suggests a lower one, so those that have one needn't be typical. Nor has it one in a method in which the hop is shallow, with a filled level at its start or a counted saddle over the conduction edge or within 0.3 eV of it. Of a site's hops that end with the same sort of bonds among anions, only the lowest counts, and none does where a lower way was left unjoined. Two sites that lead to one form and hop count once. The methods share their sites, so they can agree on a difference that is only the sites' scatter. At 14 sites of seven such defects in two compositions, r²SCAN's search was repeated with about twice the starts and paths. Two, of F and Cl in an O's place, found lower starts and hadn't ended. Of the others' 14 lowest barriers, eight stayed within 0.05 eV, and six fell, by 3 to 23%, so a lower hop is often missed. Converged again in cells four times as large, in r²SCAN at the lower cutoff, 13 barriers moved by 0.06 eV (root mean square; 4% of their mean), and one of them by about 20%. Another, which moves 26 atoms, didn't converge there. At the same structures, 94 r²SCAN barriers, none of them O₂'s, differed in VASP by 0.05 eV (root mean square; 4% of their mean), and the oxide ion's by 9%. Against the RPA at the same structures, 131 barriers of F, Cl, N₂ and the oxide ion differed by 8% in r²SCAN, 4% in HSE06, 5% in DD-PBE0 and 14% in HISS (root mean squares, over their mean of 1.3 eV). These defects' prefactors weren't tested, and nor was the harmonic approximation. We know of no measured barrier or rate that is surely this defect's, so these values are unchecked."], "members": [{"member": "5.84 g/cm³, cooled at 10 K/ps", "note": "Over 14 of 16 sites, with a standard error of about 0.18.", "r²SCAN": 1.2, "HSE06": 1.21, "DD-PBE0": 1.22, "HISS": 1.27, "HSE06, relaxed": 1.21}, {"member": "5.53 g/cm³, cooled at 10 K/ps", "note": "Over 8 of 8 sites, with a standard error of about 0.13.", "r²SCAN": 1.01, "HSE06": 1.05, "DD-PBE0": 1.06, "HISS": 1.11, "HSE06, relaxed": 1.05}, {"member": "5.24 g/cm³, cooled at 10 K/ps", "note": "Over 7 of 8 sites, with a standard error of about 0.14.", "r²SCAN": 0.64, "HSE06": 0.64, "DD-PBE0": 0.65, "HISS": 0.69, "HSE06, relaxed": 0.63}, {"member": "4.75 g/cm³, cooled at 10 K/ps", "note": "Over 6 of 8 sites, with a standard error of about 0.22. Those that have it needn't be typical.", "r²SCAN": 0.81, "HSE06": 0.84, "DD-PBE0": 0.85, "HISS": 0.87, "HSE06, relaxed": 0.84}], "agreement": {"margin": 0.31, "all methods": {"on_each_member's_sign": {"agree": 4, "disagree": 0}, "on_each_pair's_order": {"agree": 3, "disagree": 0, "too_close_to_tell": 3}}, "HSE06 against r²SCAN": {"on_each_member's_sign": {"agree": 4, "disagree": 0}, "on_each_pair's_order": {"agree": 3, "disagree": 0, "too_close_to_tell": 3}, "mean_difference": 0.02, "mean_absolute_difference_as_percent_of_the_mean_size": 2.2, "mean_absolute_difference_in_changes_between_members_as_percent_of_their_mean_size": 7.4}, "DD-PBE0 against r²SCAN": {"on_each_member's_sign": {"agree": 4, "disagree": 0}, "on_each_pair's_order": {"agree": 3, "disagree": 0, "too_close_to_tell": 3}, "mean_difference": 0.03, "mean_absolute_difference_as_percent_of_the_mean_size": 3.3, "mean_absolute_difference_in_changes_between_members_as_percent_of_their_mean_size": 7.4}, "HISS against r²SCAN": {"on_each_member's_sign": {"agree": 4, "disagree": 0}, "on_each_pair's_order": {"agree": 3, "disagree": 0, "too_close_to_tell": 3}, "mean_difference": 0.07, "mean_absolute_difference_as_percent_of_the_mean_size": 7.7, "mean_absolute_difference_in_changes_between_members_as_percent_of_their_mean_size": 8.5}, "HSE06, relaxed against r²SCAN": {"on_each_member's_sign": {"agree": 4, "disagree": 0}, "on_each_pair's_order": {"agree": 3, "disagree": 0, "too_close_to_tell": 3}, "mean_difference": 0.0175, "mean_absolute_difference_as_percent_of_the_mean_size": 2.5, "mean_absolute_difference_in_changes_between_members_as_percent_of_their_mean_size": 9.0}}}, {"quantity": "the mean over sites of log10 of the rate per second of the lowest hop found at charge −1 (Cl moves to another place), at 400 °C", "methods_and_checks": ["Plane-wave PAW DFT in our DFT code, in periodic amorphous cells of about 72 metal atoms that a learned potential quenched and r²SCAN relaxed. r²SCAN found the structures, and the hybrids are single points there. DD-PBE0 has 1/ε∞ of exact exchange, and HISS is a double range-separated hybrid. Each site is an O that was chosen at random, apart from its cell's others. \"HSE06, relaxed\" is no single point, but has each structure converged again in HSE06. At each charge DFT relaxed starting structures about the site. Where a first round of those gave a form of the wanted sort, with an even number of electrons, a learned potential proposed more. The lowest form of that sort was taken, which needn't be the lowest in the cell. Where hops were searched, it then settled, step by step, into any lower minimum that it reaches with its charge kept, either over less than 0.2 eV or, if that minimum is no hop away, by a way no higher than its lowest hop. The film wasn't annealed about it. Only the ion Cl⁻ was searched, between the film's atoms or in the place of an O that it pushes out. The first starts lay within about 3.5 Å of the chosen O, and were followed wherever they relaxed to. A hop moves the defect by over 1.5 Å, or changes which anions are bonded to each other. It keeps its charge all the way, and in r²SCAN has a barrier back of at least 0.15 eV. Ways on which the charge leaves for a band weren't aimed at, and don't count. A move of under 2.5 Å counts only if the ion both loses a metal and gains one. Changing places with an O was hardly searched. A hop may only cross the void that it's in, and leaving that can take several times as much, so the lowest doesn't show how mobile it is. A hop's barrier is r²SCAN's highest saddle over the start, with no zero-point energy or correction for images. Where it has several, those within 0.1 eV of that one were tested too, and some lower ones, as where its prefactor is large. Its rate adds the waiting time over any of them that lengthens the wait by a quarter or more in some method. An untested one may still be the slowest. A rate is along that one way, and counts no time in any minimum but the start. A hop's end may fall further. A single hop may be undone, so these aren't the activation energies of diffusion. A hop is a site's lowest of its sort in r²SCAN, even where the defect would sooner ionise. A site has no value where none of that sort was converged, and may have none where its search suggests a lower one, so those that have one needn't be typical. Nor has it one in a method in which the hop is shallow, with a filled level at its start or a counted saddle over the conduction edge or within 0.3 eV of it. Of a site's hops that end with the same sort of bonds among anions, only the lowest counts, and none does where a lower way was left unjoined. Rates are from harmonic transition-state theory with quantum modes and no thermal expansion, times Skodje and Truhlar's tunnelling factor for a parabolic barrier. A prefactor is one saddle's rate divided by exp(−barrier/kT), so it includes the zero-point energy, which the barrier leaves out. Every method's rate has r²SCAN's prefactor, in which any other mode within 15 cm⁻¹ of zero counts as 15. Two sites that lead to one form and hop count once. The methods share their sites, so they can agree on a difference that is only the sites' scatter. At 14 sites of seven such defects in two compositions, r²SCAN's search was repeated with about twice the starts and paths. Two, of F and Cl in an O's place, found lower starts and hadn't ended. Of the others' 14 lowest barriers, eight stayed within 0.05 eV, and six fell, by 3 to 23%, so a lower hop is often missed. Converged again in cells four times as large, in r²SCAN at the lower cutoff, 13 barriers moved by 0.06 eV (root mean square; 4% of their mean), and one of them by about 20%. Another, which moves 26 atoms, didn't converge there. At the same structures, 94 r²SCAN barriers, none of them O₂'s, differed in VASP by 0.05 eV (root mean square; 4% of their mean), and the oxide ion's by 9%. Against the RPA at the same structures, 131 barriers of F, Cl, N₂ and the oxide ion differed by 8% in r²SCAN, 4% in HSE06, 5% in DD-PBE0 and 14% in HISS (root mean squares, over their mean of 1.3 eV). These defects' prefactors weren't tested, and nor was the harmonic approximation. We know of no measured barrier or rate that is surely this defect's, so these values are unchecked."], "members": [{"member": "5.84 g/cm³, cooled at 10 K/ps", "note": "Over 14 of 16 sites, with a standard error of about 1.42.", "r²SCAN": 3.7, "HSE06": 3.6, "DD-PBE0": 3.6, "HISS": 3.2, "HSE06, relaxed": 3.6}, {"member": "5.53 g/cm³, cooled at 10 K/ps", "note": "Over 8 of 8 sites, with a standard error of about 0.98.", "r²SCAN": 5.7, "HSE06": 5.4, "DD-PBE0": 5.3, "HISS": 5.0, "HSE06, relaxed": 5.4}, {"member": "5.24 g/cm³, cooled at 10 K/ps", "note": "Over 7 of 8 sites, with a standard error of about 1.04. At 1 of the 8 sites the hop is too fast for the theory in some method, and the mean takes its formula's rate all the same, up to kT/h.", "r²SCAN": 7.8, "HSE06": 7.8, "DD-PBE0": 7.7, "HISS": 7.4, "HSE06, relaxed": 7.8}, {"member": "4.75 g/cm³, cooled at 10 K/ps", "note": "Over 6 of 8 sites, with a standard error of about 1.67. Those that have it needn't be typical.", "r²SCAN": 6.1, "HSE06": 5.8, "DD-PBE0": 5.7, "HISS": 5.5, "HSE06, relaxed": 5.8}], "agreement": {"margin": 2.37, "all methods": {"on_each_member's_sign": {"agree": 4, "disagree": 0}, "on_each_pair's_order": {"agree": 1, "disagree": 0, "too_close_to_tell": 5}}, "HSE06 against r²SCAN": {"on_each_member's_sign": {"agree": 4, "disagree": 0}, "on_each_pair's_order": {"agree": 1, "disagree": 0, "too_close_to_tell": 5}, "mean_difference": -0.175, "mean_absolute_difference_as_percent_of_the_mean_size": 3.0, "mean_absolute_difference_in_changes_between_members_as_percent_of_their_mean_size": null}, "DD-PBE0 against r²SCAN": {"on_each_member's_sign": {"agree": 4, "disagree": 0}, "on_each_pair's_order": {"agree": 1, "disagree": 0, "too_close_to_tell": 5}, "mean_difference": -0.25, "mean_absolute_difference_as_percent_of_the_mean_size": 4.3, "mean_absolute_difference_in_changes_between_members_as_percent_of_their_mean_size": null}, "HISS against r²SCAN": {"on_each_member's_sign": {"agree": 4, "disagree": 0}, "on_each_pair's_order": {"agree": 1, "disagree": 0, "too_close_to_tell": 5}, "mean_difference": -0.55, "mean_absolute_difference_as_percent_of_the_mean_size": 9.4, "mean_absolute_difference_in_changes_between_members_as_percent_of_their_mean_size": null}, "HSE06, relaxed against r²SCAN": {"on_each_member's_sign": {"agree": 4, "disagree": 0}, "on_each_pair's_order": {"agree": 1, "disagree": 0, "too_close_to_tell": 5}, "mean_difference": -0.175, "mean_absolute_difference_as_percent_of_the_mean_size": 3.0, "mean_absolute_difference_in_changes_between_members_as_percent_of_their_mean_size": null}}}, {"quantity": "the mean over sites of the formation energy at charge −1, in eV", "methods_and_checks": ["Plane-wave PAW DFT in our DFT code, in periodic amorphous cells of about 72 metal atoms that a learned potential quenched and r²SCAN relaxed. r²SCAN found the structures, and the hybrids are single points there. DD-PBE0 has 1/ε∞ of exact exchange, and HISS is a double range-separated hybrid. Each site is an O that was chosen at random, apart from its cell's others. \"HSE06, relaxed\" is no single point, but has each structure converged again in HSE06. At each charge DFT relaxed starting structures about the site. Where a first round of those gave a form of the wanted sort, with an even number of electrons, a learned potential proposed more. The lowest form of that sort was taken, which needn't be the lowest in the cell. Where hops were searched, it then settled, step by step, into any lower minimum that it reaches with its charge kept, either over less than 0.2 eV or, if that minimum is no hop away, by a way no higher than its lowest hop. The film wasn't annealed about it. Only the ion Cl⁻ was searched, between the film's atoms or in the place of an O that it pushes out. The first starts lay within about 3.5 Å of the chosen O, and were followed wherever they relaxed to. A formation energy has the Fermi level at the same method's conduction edge, counts Cl from ½Cl₂ at rest, and has Kumagai and Oba's correction for a charge's images. A site that has no such form, as one that traps nothing, has no value. Two sites that lead to one form count once. The methods share their sites, so they can agree on a difference that is only the sites' scatter. At 30 sites of ten such defects in three compositions, r²SCAN's search was repeated with up to twice the starts and other random shakes. Of their 55 forms, 51 kept their energy within 0.05 eV. The other four differed by 0.3 to 0.5 eV (20 to 35% of r²SCAN's mean gap), two each way, so a search can miss a lower form. In cells four times as large, relaxed again in r²SCAN at the lower cutoff and with no new search, 55 formation energies moved by 0.13 eV, and 39 levels by 0.12 (root mean squares; both about 9% of that gap). Those of charged added O, of two holes and of two trapped electrons moved by up to 0.5. At the same structures, 16 r²SCAN levels differed in VASP by 0.04 eV, and 47 formation energies by 0.08 (root mean squares; 3 and 6% of that gap). No energy or level of this defect in an amorphous film was compared with a measurement, so those and their trends with composition are unchecked. In crystals, the enthalpies of making ZnCl₂, GaCl₃ and InCl₃ from their metals' oxides and Cl₂, with O₂ given off, were compared with measured ones, at 298 K and with r²SCAN's harmonic modes. HSE06's were 0.06 eV off for each Cl (a root mean square; 25% of these small enthalpies), within our bar of 0.2 eV, r²SCAN's 28%, DD-PBE0's 24% and HISS's 9%. HSE06's changes between metals were off by 12% of the measured changes, within our bar of 50%. None has dispersion, which would lower these open crystals, so errors may cancel there. HSE06's gap of amorphous InGaZnO₄ is 21% under measured ones, and DD-PBE0's and HISS's are 8 to 9% over."], "members": [{"member": "5.84 g/cm³, cooled at 10 K/ps", "note": "Over 15 of 16 sites, with a standard error of about 0.12. Hops were searched at 16 sites, which lets a form settle lower.", "r²SCAN": -0.85, "HSE06": -0.71, "DD-PBE0": -1.16, "HISS": -1.25, "HSE06, relaxed": -0.74}, {"member": "5.53 g/cm³, cooled at 10 K/ps", "note": "Over 7 of 8 sites, with a standard error of about 0.14. Hops were searched at 8 sites, which lets a form settle lower.", "r²SCAN": -1.28, "HSE06": -1.16, "DD-PBE0": -1.66, "HISS": -1.6, "HSE06, relaxed": -1.19}, {"member": "5.24 g/cm³, cooled at 10 K/ps", "note": "Over 7 of 8 sites, with a standard error of about 0.08. Hops were searched at 7 sites, which lets a form settle lower.", "r²SCAN": -1.53, "HSE06": -1.43, "DD-PBE0": -2.0, "HISS": -1.91, "HSE06, relaxed": -1.46}, {"member": "4.75 g/cm³, cooled at 10 K/ps", "note": "Over 7 of 8 sites, with a standard error of about 0.10. Hops were searched at 8 sites, which lets a form settle lower.", "r²SCAN": -1.92, "HSE06": -1.92, "DD-PBE0": -2.57, "HISS": -2.3, "HSE06, relaxed": -1.95}], "agreement": {"margin": 0.2, "all methods": {"on_each_member's_sign": {"agree": 4, "disagree": 0}, "on_each_pair's_order": {"agree": 6, "disagree": 0}}, "HSE06 against r²SCAN": {"on_each_member's_sign": {"agree": 4, "disagree": 0}, "on_each_pair's_order": {"agree": 6, "disagree": 0}, "mean_difference": 0.09, "mean_absolute_difference_as_percent_of_the_mean_size": 6.5, "mean_absolute_difference_in_changes_between_members_as_percent_of_their_mean_size": 12.7}, "DD-PBE0 against r²SCAN": {"on_each_member's_sign": {"agree": 4, "disagree": 0}, "on_each_pair's_order": {"agree": 6, "disagree": 0}, "mean_difference": -0.452, "mean_absolute_difference_as_percent_of_the_mean_size": 32.4, "mean_absolute_difference_in_changes_between_members_as_percent_of_their_mean_size": 32.1}, "HISS against r²SCAN": {"on_each_member's_sign": {"agree": 4, "disagree": 0}, "on_each_pair's_order": {"agree": 6, "disagree": 0}, "mean_difference": -0.37, "mean_absolute_difference_as_percent_of_the_mean_size": 26.5, "mean_absolute_difference_in_changes_between_members_as_percent_of_their_mean_size": 6.9}, "HSE06, relaxed against r²SCAN": {"on_each_member's_sign": {"agree": 4, "disagree": 0}, "on_each_pair's_order": {"agree": 6, "disagree": 0}, "mean_difference": 0.06, "mean_absolute_difference_as_percent_of_the_mean_size": 5.4, "mean_absolute_difference_in_changes_between_members_as_percent_of_their_mean_size": 12.7}}}]}